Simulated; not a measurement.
{"formula": "PtPb2", "space_group": "I4/mcm", "property": "optical response and colour of a metal", "method": {"name": "r²SCAN", "program": "dft", "known_error": "In our tests on 21 metals, its reflectance near 633 nm missed the measured one by 4 percentage points in the median, but by 19 to 28 in copper, TiN and AuAl₂, and in an earlier test by 38 in VN."}, "notes": ["The spectrum is that of independent particles, without local fields or spin–orbit coupling. The free electrons' damping isn't calculated, but taken as 0.1 eV. The transitions between bands are smeared by 0.1 eV, and their lifetimes, which would smooth peaks and dips, are left out.", "A reflectance is a flat surface's at normal incidence, and the colour is that of its mirror reflection in daylight. They and ε are means over polarisations. The film is free-standing and has that mean ε, and the sunlight is AM1.5G. The sphere is far smaller than the wavelength, and a value for a range is a mean over photon energy.", "The lowest plasmon is taken as the first energy at which ε₁ rises through zero with an ε₂ under 2, or under 5 if that zero is sharp. The strongest peak of energy loss can lie far higher. Over 8 eV ε₁ often grazes zero, so the plasmon can be many eV wide, and another zero could have counted. Its energy hasn't been tested against measurement.", "The remaining notes are on the crystal's structure and ground state.", "A real form can lie above another if it is made at high pressure or temperature. DFT can also misrank two forms, as r²SCAN puts rutile above anatase, and hcp Co above bcc."], "structure": {"cell": {"a": 7.018, "c": 5.807}, "sites": [["Pt", "4a", 0, 0, 0.25], ["Pb", "8h", 0.1611, 0.6611, 0]], "relaxed_in": "r²SCAN", "starting_structure": "a calculated one from the Materials Project"}, "values": {"unscreened_plasma_energy_of_free_electrons_eV": 5.34, "least_unscreened_plasma_energy_over_polarisations_eV": 4.35, "polarisation_of_plasmon_and_onset": "across c", "lowest_plasmon_eV": 12.01, "interband_onset_eV": null, "reflectance_percent": {"450 nm": 59, "550 nm": 63, "633 nm": 66, "650 nm": 67}, "permittivity_at_633_nm": {"ε1": -10, "ε2": 24}, "interband_ε2": {"0.5 eV": 96, "0.75 eV": 60, "1 eV": 46, "1.25 eV": 41, "1.5 eV": 34, "2 eV": 23, "3 eV": 17, "5 eV": 7.3}, "plasmonic_quality_−ε1/ε2_at_633_nm": 0.43, "colour_CIELAB": {"L*": 84, "a*": 0, "b*": 3, "C*": 3}, "sunlight_absorbed_by_an_opaque_piece_percent": 32, "daylight_through_a_10_nm_film_percent": 18, "width_of_hyperbolic_range_eV": 0.0, "absorption_of_a_small_sphere_in_water_um2_per_um3": {"400 to 700 nm": 12, "700 to 1350 nm": 3.5}, "mean_interband_ε2_from_800_to_2500_nm": 52}, "ground_state": {"method": "r²SCAN", "program": "dft", "energy_above_hull_meV_per_atom": 61, "magnetic_order": "none"}, "notes_on_the_results": {"notes": ["The free electrons' plasma energy is 5.34 eV (5.8 across c and 4.3 along c). The plasmon is given for light polarised across c, where the crystal conducts best. With the transitions between bands, the lowest plasmon lies at 12.01 eV, where that polarisation's ε₁ rises through zero and ε₂, with the free electrons' part, is 1.0.", "For light polarised across c, the ε₂ of the transitions between bands is already over 1 at 0.3 eV, the lowest energy that is looked at, so no onset is given. A clear window, in which it stays under 1 just above the plasmon, is looked for only where the plasmon lies under 5 eV.", "At 633 nm, depending on the polarisation, it reflects 69% across c and 61% along c, a contrast of 7 points by the unrounded values.", "The absorption of a small sphere of it in water has no strong, clear peak between 0.5 and 5 eV, but rises to 68 μm² per μm³ by 5 eV. The sphere's plasmon needs ε₁ near −3.5 and a small ε₂.", "From 2.78 eV to 2.88 eV, ε₁ is negative for one polarisation and positive for another. But to count as hyperbolic it has to be larger in size than ε₂ in both, and no such range is 0.05 eV wide. Within that stretch it comes nearest at 2.84 eV, where ε is −8.6 + 16i across c and 0.37 + 19i along c.", "The remaining notes are on the crystal's structure and ground state.", "Another structure of this formula, one built by analogy with a form of PtSn₂, in space group Fm-3m, lies 53 meV per atom below the crystal."]}, "run_times": {"this_property": ["r²SCAN single point with independent-particle optics (6 atoms, 432 k-points, 51 empty bands): 14 min on 4 vCPUs (AMD EPYC)."]}}